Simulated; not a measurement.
{"formula": "N2TeSe2", "space_group": "C2/m", "property": "band gap under pressure", "method": {"name": "r²SCAN+rVV10, from cells of slightly less and more volume with the shape and atoms relaxed, at 0 K", "program": "dft", "known_error": "In our tests of r²SCAN on nine mostly stiff crystals without moments, the gap's dE/d ln V was on average 1.0 eV from the measured one and its dE/dP 7 meV per GPa, though a soft crystal's error per GPa can be many times that."}, "notes": ["Its molecules, chains or layers are only weakly bound to one another, so the modulus, and any slope per GPa, is rough.", "The slopes leave out spin–orbit coupling, which can change them.", "The remaining notes are on the crystal's structure and ground state.", "Without spin–orbit coupling, a narrow gap in r²SCAN+rVV10 of a compound of Sb, Te, Hg or Tl can be too wide as well as too narrow.", "With spin–orbit coupling a gap in r²SCAN+rVV10 is usually too narrow, so it needn't be nearer the real one than the gap without."], "caution": "Some of these results are doubtful; see the notes after them.", "values": {"gap_slope_with_pressure_meV_per_GPa": 55.1, "gap_slope_with_log_volume_eV": -0.5, "least_direct_gap_slope_with_log_volume_eV": 0.22, "hydrostatic_bulk_modulus_GPa": 9.0}, "structure": {"cell": {"a": 6.804, "b": 3.933, "c": 10.705, "beta": 115.6}, "sites": [["N", "4i", 0.4481, 0.5, 0.5273], ["Te", "2a", 0, 0, 0], ["Se", "4i", 0.4502, 0, 0.1717]], "relaxed_in": "r²SCAN+rVV10", "starting_structure": "a calculated one from the Alexandria database"}, "ground_state": {"method": "r²SCAN+rVV10", "program": "dft", "energy_above_hull_meV_per_atom": 33, "band_gap_eV": 0.68, "band_gap_with_spin_orbit_eV": 0.55, "magnetic_order": "none"}, "notes_on_the_results": {"notes": ["With 2% less and more volume (steps of 0.02 in ln V), and the shape and atoms relaxed, the pressure changes by +0.20 and −0.16 GPa, which is a bulk modulus of 9.0 GPa. Each 1% of volume changes a by 0.08%, b by 0.06% and c by 0.90%, and the angles too.", "The r²SCAN+rVV10 gap changes by +10 meV when squeezed and by −10 meV when stretched, so dE/d ln V is −0.50 eV and dE/dP is 55.1 meV per GPa.", "The least direct gap changes by −4 meV when squeezed and by +5 meV when stretched, so its dE/d ln V is 0.22 eV and its dE/dP is −24.2 meV per GPa.", "A slope of under 1 eV in the volume is within the method's error, so even its sign is unsure.", "The remaining notes are on the crystal's structure and ground state.", "The crystal's relaxation moved far from the starting structure."]}, "run_times": {"this_property": ["r²SCAN+rVV10 relaxation in a fixed cell, 9 runs (5 atoms, 288 k-points): from 6 s (1 step) to 16 s (5 steps) on 16 vCPUs (AMD EPYC), summing to 1.9 min.", "r²SCAN+rVV10 single point with band energies, 3 runs (5 atoms, 192 k-points): from 11 s to 14 s (both of those: bands at 77 k-points) on 4 vCPUs (AMD EPYC), summing to 38 s.", "Together these used 33 vCPU-minutes."]}}